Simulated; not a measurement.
{"formula": "CaYCu2", "space_group": "Amm2", "property": "orbital make-up of the electronic states", "method": {"name": "r²SCAN, with Löwdin's projections of the states", "program": "our DFT code", "known_error": "In our tests on 61 crystals, our DFT code and VASP agreed within 0.05 eV on a centre and 1 point on a share nine times in ten, but another choice of orbitals often changes a share by 10 to 60% of itself, and typically moves a centre by 0.1 eV, or by 0.3 for an early metal's d and 0.7 for a metal's p."}, "notes": ["Our DFT code projects the states on free atoms' orbitals, made orthogonal by Löwdin's method, and our own script averages over energy, so counts and shares are approximate.", "A shell's centre is the mean energy of the middle 80% of its filled states, over all its element's atoms, and its marks are the means around their 10% and 90% points. Its count includes its share of the bonds, so a formally empty shell has one too.", "Energies are from the Fermi level, and states are counted down to −12 eV, or −17 for Y 4d. A shell may have gaps between its marks, so its centre is a mean and needn't be a level. Weight in a distant band can pull a mark far out, and the centre too.", "Densities of states are of both spins, and are converged to about 5%, except beside narrow peaks and in dips. Those at the Fermi level are averaged over about 0.1 eV, so beside a steep edge they take in its tail.", "The rest of the states lies in shells that aren't named, such as most elements' outer s, or in no orbital, as between the atoms. Most metals' empty p shells aren't projected on, so their neighbours' counts and shares take in part of that weight.", "The empty d shell of Ca is projected on for the shares, and not for the counts.", "The d shells of Ca and Y are wide enough to take in part of the neighbours' states, so their weight in the filled states and at the Fermi level can be too high."], "values": {"filled_shells": {"Y 4d": {"electrons_per_atom": 2.2, "centre_eV": -1.82, "lower_mark_eV": -4.0, "upper_mark_eV": -0.2}, "Cu 3d": {"electrons_per_atom": 9.8, "centre_eV": -3.25, "lower_mark_eV": -3.8, "upper_mark_eV": -2.6}}, "states_at_the_fermi_level_per_eV_per_atom": 0.61, "mean_states_per_eV_per_atom_in_ranges_from_the_fermi_level": {"−1.5 to 0 eV": 0.47, "−0.3 to 0 eV": 0.57, "0 to 0.3 eV": 0.95, "0 to 1.5 eV": 0.93}, "shares_at_the_fermi_level_percent": {"Y 4d": 45, "Ca 3d": 17, "Cu 3d": 5, "the rest": 32}, "states_at_the_fermi_level_per_eV_per_atom_of_its_element": {"Ca 3d": 0.42, "Y 4d": 1.1, "Cu 3d": 0.063}}, "structure": {"cell": {"a": 4.306, "b": 3.913, "c": 10.632}, "sites": [["Ca", "2a", 0, 0, 0], ["Y", "2b", 0.5, 0, 0.2803], ["Cu", "2a", 0, 0, 0.7109], ["Cu", "2b", 0.5, 0, 0.5807]], "relaxed_in": "r²SCAN", "starting_structure": "a calculated one from the Alexandria database"}, "ground_state": {"method": "r²SCAN", "program": "our DFT code", "energy_above_hull_meV_per_atom": 46, "magnetic_order": "none"}, "notes_on_the_results": {"notes": ["Within 1.5 eV of the Fermi level the density of states, per eV and atom and averaged over about 0.1 eV, is highest (1.14) at +0.25 eV. Within 1.5 eV of the Fermi level it is lowest (0.19) at the lower end of that range."]}, "run_times": {"this_property": ["Our DFT code, r²SCAN single point with density of states, 2 runs (4 atoms, 800 k-points, 4,860-point k-mesh for the density of states): 24 to 27 s each on 16 vCPUs (AMD EPYC).", "Of these, the runs added for the analysis of the shells (methods run: r²SCAN) used 7.2 vCPU-minutes.", "Of these, the runs added for the analysis of the Fermi level (methods run: r²SCAN) used 6.4 vCPU-minutes.", "A calculation may also rest on runs that weren't added for it."]}}